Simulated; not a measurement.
{"formula": "CaYCu4", "space_group": "Immm", "property": "plasma frequency and Fermi velocity", "method": {"name": "r²SCAN", "program": "The DFT code and BoltzTraP2 26.3.1", "known_error": "In our tests on 28 metals, its plasma frequencies missed the measured ones by 13% in the median and were mostly too high, most of all in the magnets Fe and FeSn, at 1.7 and 2.6 times the measured."}, "notes": ["BoltzTraP2 interpolated the bands from 2178 irreducible k-points. The sums over the Fermi surface are at 300 K, without spin–orbit coupling. The plasma frequency is Drude's, unscreened. All electrons are taken to have one mean free path λ, which isn't calculated. Correlations that make electrons heavier are left out."], "structure": {"cell": {"a": 4.165, "b": 7.206, "c": 7.499}, "sites": [["Ca", "2a", 0, 0, 0], ["Y", "2c", 0.5, 0.5, 0], ["Cu", "8l", 0, 0.333, 0.2411]], "relaxed_in": "r²SCAN", "starting_structure": "a calculated one from the Alexandria database"}, "values": {"plasma_frequency_eV": 4.93, "rms_fermi_velocity_1e5_m_per_s": 5.41, "resistivity_times_mean_free_path_1e-16_ohm_m2": 12.5, "lowest_plasma_frequency_eV": 4.23, "highest_plasma_frequency_eV": 5.6, "resistivity_times_mean_free_path_along_best_axis_1e-16_ohm_m2": 10.2, "resistivity_times_mean_free_path_along_worst_axis_1e-16_ohm_m2": 15.2}, "ground_state": {"method": "r²SCAN", "program": "dft", "energy_above_hull_meV_per_atom": 38, "magnetic_order": "none"}, "notes_on_the_results": {"notes": ["The plasma frequency is 5.60 eV along a, 4.87 along b and 4.23 along c, with a root mean square of 4.93. On their own k-mesh, these sums have 0.60 states per eV and atom at the Fermi level.", "The resistivity times λ is 10.2 × 10⁻¹⁶ Ω m² along a, 12.9 along b and 15.2 along c, with a harmonic mean of 12.5."]}, "run_times": {"this_property": ["r²SCAN single point with band energies (6 atoms, 384 k-points, bands at 120 k-points): 22 s on 4 vCPUs (Intel Xeon).", "r²SCAN single point with band energies, 7 runs (6 atoms, 384 k-points): from 7 s (bands at 317 k-points) to 13 s (bands at 1,089 k-points) on 16 vCPUs (AMD EPYC), summing to 61 s.", "BoltzTraP2, band interpolation and Boltzmann transport, 4 runs (6 atoms, 4 bands): from 6 s (120 irreducible k-points) to 29 s (2,178 irreducible k-points) on 4 vCPUs (AMD EPYC), summing to 51 s.", "Together these used 21 vCPU-minutes."]}}